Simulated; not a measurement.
{"formula": "TlMnCl3", "space_group": "Pnma", "property": "refractive index and optical absorption", "method": {"name": "r²SCAN+U by independent particles, moved to HSE06's gap, without excitons, local fields, phonons or spin–orbit coupling", "program": "dft", "known_error": "We have no test on magnets, and in our tests on 54 other crystals with direct gaps over 1.2 eV, it missed the refractive index measured below the gap by 3% on average."}, "notes": ["In a magnet one shift for all transitions is crude, and those within an ion's own shell, which colour many such crystals, are missing. If p, d or f levels of Tl form a band edge, spin–orbit coupling mixes them, which can brighten a weak or forbidden transition, though not one that parity forbids.", "Spin–orbit coupling, which is left out, narrows the band gap by an estimated 0.33 eV, and may move the onsets by as much.", "The onsets share the error of HSE06's gap. In our tests on 44 magnetic insulators of 3d metals, HSE06 missed the measured gap, mostly an edge of absorption, by 0.7 eV on average, and was usually too wide.", "Coordinates of k are in the reciprocal axes of the conventional cell.", "The remaining notes are on the crystal's structure and ground state.", "In our tests on five chlorides and bromides, the gap in r²SCAN with a U was up to 1.5 eV too narrow.", "With spin–orbit coupling a gap in r²SCAN+U is usually too narrow, so it needn't be nearer the real one than the gap without.", "r²SCAN+U can choose the wrong magnetic order, or give one to a crystal that really has none."], "caution": "The crystal's structure or ground state is in some doubt; see the notes after the results.", "structure": {"cell": {"a": 7.092, "b": 10.077, "c": 7.074}, "sites": [["Tl", "4c", 0.0303, 0.25, 0.5052], ["Mn", "4a", 0, 0, 0], ["Cl", "4c", 0.4976, 0.25, 0.4552], ["Cl", "8d", 0.2189, 0.5226, 0.2812]], "relaxed_in": "r²SCAN+U (U = 1.7 eV on Mn)", "starting_structure": "a calculated one from the Materials Project"}, "values": {"refractive_index_at_long_wavelengths": 1.95, "electronic_permittivity": 3.81, "refractive_index_at_589_nm": 2.0, "refractive_index_at_589_nm_by_polarisation": {"along a": 1.99, "along b": 2.0, "along c": 2.0}, "birefringence_at_long_wavelengths": 0.006, "birefringence_at_589_nm": 0.007, "abbe_number": 29, "onset_of_direct_absorption_at_1_per_μm_eV": 5.39, "onset_above_band_gap_eV": 0.14, "onset_of_direct_absorption_at_10_per_μm_eV": 5.57, "direct_absorption_at_589_nm_per_μm": 0, "efficiency_of_an_ideal_solar_cell_0.5_μm_thick_by_direct_absorption_percent": 0.0}, "measured": ["Measured on TlMnCl3 (G0, cubic perovskite, Pm-3m): refractive index 1.9527 (at 546.1 nm, 337 K).", "Measured on TlMnCl3 (G0, cubic perovskite, Pm-3m): refractive index 1.9459 (at 577 nm, 337 K)."], "ground_state": {"method": "r²SCAN+U", "program": "dft", "energy_above_hull_meV_per_atom": 9, "magnetic_order": "antiferromagnetic"}, "notes_on_the_results": {"notes": ["Every transition is moved up by 0.71 eV, which makes the least direct gap 5.30 eV, as in HSE06. The band gap in HSE06 is 5.24 eV, and without phonons nothing is absorbed between the two.", "The transition across r²SCAN+U's least direct gap, at the zone-boundary point k = (0, 0.5, 0.5), is weak: its Kane energy 2|p|²/m is 0.52 eV, as a mean over polarisations (1.5 along a, 0.03 along b and 0.05 along c). That is summed over the 2 transitions within about 0.03 eV of the lowest. The first transition at that point whose mean Kane energy is 1 eV or more lies 0.10 eV higher.", "The polarisations' onsets lie close together: their spread, from where one reaches 1 per μm to where all do, is 0.04 eV.", "Up to 12 eV, the mean ε₂, smoothed by 0.1 eV, has a peak of 8.4 at 6.7 eV.", "The remaining notes are on the crystal's structure and ground state.", "The crystal lies 9 meV per atom above another structure of this formula, one from the Materials Project in space group Pnma too but with its atoms arranged differently."]}, "run_times": {"this_property": ["HSE06 single point with band energies (20 atoms, 18 k-points, bands at 7 k-points, spin-polarised): 84 s on 16 vCPUs (Intel Xeon).", "r²SCAN+U single point with independent-particle optics (20 atoms, 72 k-points, 210 bands, k·p interpolation between the k-points, spin-polarised): 2.3 min on 16 vCPUs (Intel Xeon).", "r²SCAN+U single point with independent-particle optics (20 atoms, 72 k-points, 1 k-point for the optics, 72 empty bands, spin-polarised): 65 s on 16 vCPUs (Intel Xeon).", "Together these used 77 vCPU-minutes."]}}